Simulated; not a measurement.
{"formula": "Ti3CuGa2", "space_group": "P4/mmm", "property": "orbital make-up of the electronic states", "method": {"name": "r²SCAN, with Löwdin's projections of the states", "program": "our DFT code", "known_error": "In our tests on 61 crystals, our DFT code and VASP agreed within 0.05 eV on a centre and 1 point on a share nine times in ten, but another choice of orbitals often changes a share by 10 to 60% of itself, and typically moves a centre by 0.1 eV, or by 0.3 for an early metal's d and 0.7 for a metal's p."}, "notes": ["Our DFT code projects the states on free atoms' orbitals, made orthogonal by Löwdin's method, and our own script averages over energy, so counts and shares are approximate.", "A shell's centre is the mean energy of the middle 80% of its filled states, over all its element's atoms, and its marks are the means around their 10% and 90% points. Its count includes its share of the bonds, so a formally empty shell has one too.", "Energies are from the Fermi level, and states are counted down to −12 eV, or −17 for Ti 3d, Ga 4s and Ga 4p. A shell may have gaps between its marks, so its centre is a mean and needn't be a level. Weight in a distant band can pull a mark far out, and the centre too.", "Densities of states are of both spins, and are converged to about 5%, except beside narrow peaks and in dips. Those at the Fermi level are averaged over about 0.1 eV, so beside a steep edge they take in its tail.", "The rest of the states lies in shells that aren't named, such as most elements' outer s, or in no orbital, as between the atoms. Most metals' empty p shells aren't projected on, so their neighbours' counts and shares take in part of that weight.", "The remaining notes are on the crystal's structure and ground state.", "r²SCAN can give a metal moments that are too large, or that the real one lacks, and can choose the wrong order."], "caution": "The crystal's structure or ground state is in some doubt; see the notes after the results.", "structure": {"cell": {"a": 2.787, "c": 11.629}, "sites": [["Ti", "1a", 0, 0, 0], ["Ti", "2g", 0, 0, 0.342], ["Cu", "1d", 0.5, 0.5, 0.5], ["Ga", "2h", 0.5, 0.5, 0.1703]], "relaxed_in": "r²SCAN", "starting_structure": "a calculated one from the Alexandria database"}, "values": {"filled_shells": {"Ti 3d": {"electrons_per_atom": 3.0, "centre_eV": -1.58, "lower_mark_eV": -4.4, "upper_mark_eV": -0.3}, "Cu 3d": {"electrons_per_atom": 9.6, "centre_eV": -3.38, "lower_mark_eV": -4.1, "upper_mark_eV": -2.4}, "Ga 4s": {"electrons_per_atom": 1.1, "centre_eV": -6.98, "lower_mark_eV": -9.7, "upper_mark_eV": -3.3}, "Ga 4p": {"electrons_per_atom": 2.4, "centre_eV": -3.28, "lower_mark_eV": -7.7, "upper_mark_eV": -1.1}}, "states_at_the_fermi_level_per_eV_per_atom": 0.49, "mean_states_per_eV_per_atom_in_ranges_from_the_fermi_level": {"−1.5 to 0 eV": 0.74, "−0.3 to 0 eV": 0.67, "0 to 0.3 eV": 0.43, "0 to 1.5 eV": 0.68}, "shares_at_the_fermi_level_percent": {"Ti 3d": 77, "Ga 4p": 9, "Cu 3d": 4, "Ga 4s": 1, "the rest": 9}, "states_at_the_fermi_level_per_eV_per_atom_of_its_element": {"Ti 3d": 0.75, "Cu 3d": 0.13, "Ga 4s": 0.011, "Ga 4p": 0.13}}, "ground_state": {"method": "r²SCAN", "program": "our DFT code", "energy_above_hull_meV_per_atom": 48, "magnetic_order": "antiferromagnetic", "kind_of_order_is_decided_in_this_method": false}, "notes_on_the_results": {"notes": ["Within 1.5 eV of the Fermi level the density of states, per eV and atom and averaged over about 0.1 eV, is highest (0.98) at −0.75 eV. It stays above half of that from −1.38 to −0.03 eV. Within 1.5 eV of the Fermi level it is lowest (0.42) at +0.20 eV.", "The remaining notes are on the crystal's structure and ground state.", "Another structure of this formula, one from Alexandria in space group Cmmm, lies 25 meV per atom below the crystal.", "The magnetic order is undecided, since the lowest states are too close to rank with confidence.", "In its magnetic order, a distortion strains the crystal by up to 0.5% and shifts atoms by up to 0.02 Å, which is averaged out in the structure that is given."]}, "run_times": {"this_property": ["Our DFT code, r²SCAN single point with density of states, 2 runs (24 atoms, 828-point k-mesh for the density of states, spin-polarised): 2.9 min (156 k-points) and 4.3 min (475 k-points) on 16 vCPUs (AMD EPYC)."]}}